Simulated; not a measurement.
{"material": "amorphous SiO₂/largely crystalline HfO₂ with an oxide layer of 50% Ge and 50% Rb, at 3.6×10¹⁴ cations/cm²", "family": "thinner and thicker dipole layers between amorphous silica and largely crystalline hafnia", "design": {"dopant": "Rb", "codopant": "Ge", "share": 50, "cations": 4}, "added_cations_1e14_per_cm2": {"Ge": 1.81, "Rb": 1.81}, "method": "Learned potentials made this structure. NEP89 quenched the two films, and PET-MAD relaxed them, and then, with every mass set to 25 u, melted the middle of the stack at 5000 K, held it at 3200 K for 4.5 ps, cooled it to 1400 K in 9 ps and then to 100 K, and relaxed it. r²SCAN at 500 eV (PAW, Γ point, dipole correction) then relaxed it for up to 12 steps, towards 0.12 eV/Å. Atoms tagged 0 stayed where the potentials put them, and those tagged 2 moved as one body. The undoped stacks' and crystalline oxides' values were calculated beforehand in the DFT code, with the same PAW files. A threshold shift is the vacuum step of a blank, which is the same stack with a layer of HfO₂, less this stack's. The blank's layer has as many cations as this one. What HSE06 adds to the blank is taken from a blank with eight. No cell was tested for whether bonds still join the silica to the hafnia.", "check_against_measurements": "At this dose the method failed its check. With La, Al and Y, mean shifts from the blank were 0.165 V off, where predicting no shift gives 0.166, though the three came out in the measured order. From the stack with no layer, which wasn't the check's zero, they were 0.05 V off. The measured values were interpolated or scaled from other doses, and the other elements and quantities are unchecked at this one. No measured shift was compared for Ge. No measured shift was compared for Rb.", "limits": "There is no silicon channel, gate metal or fixed charge, and the layer was put at the interface by hand. The potentials have no explicit long-range electrostatics. PET-MAD's energies favour large dipoles more than r²SCAN's do, so it probably exaggerates differences between layers. The slab's free faces can set its gap. The melt's height is fixed by an assumed volume for each oxide, which the added thickness mostly repeats.", "note": "This is one small glass. Its step scatters from glass to glass by 0.6 to 1.2 V, depending on the layer, so only the mean of many is a prediction. A state's shares are as the DFT code divides it among the atoms, and another division would give other shares.", "zero_of_the_shifts": "The blank only adds HfO₂ to HfO₂, which should shift nothing, yet its vacuum step lies 0.21 ± 0.05 V from that of the stack with no layer, for an unknown cause. So the zero of these shifts is unsure by about that much, and those from the blank were mostly more negative than the measured ones.", "threshold_shift_of_all_cells_V": {"mean": -0.811, "standard_error": 0.086, "cells": 125, "mean_from_the_stack_with_no_layer": -0.596}, "r2SCAN": {"vacuum_step_hafnia_less_silica_eV": -1.332, "slab_gap_eV": 4.068, "highest_filled_state_shares": {"O": 0.95, "Si": 0.0, "Hf": 0.05, "Rb": 0.0, "Ge": 0.0}, "lowest_empty_state_shares": {"O": 0.51, "Si": 0.01, "Hf": 0.19, "Rb": 0.01, "Ge": 0.28}, "threshold_shift_V": -0.042, "largest_force_left_eV_per_angstrom": 0.092, "dopants": {"Ge": {"effective_coordination_number": 3.97, "oxygen_bond_angstrom": 1.756, "share_of_its_oxygens_on_Si": 0.0, "share_of_its_oxygens_on_Hf": 1.0}, "Rb": {"effective_coordination_number": 6.06, "oxygen_bond_angstrom": 2.923, "share_of_its_oxygens_on_Si": 0.57, "share_of_its_oxygens_on_Hf": 0.64}}, "Si_O_Si_bridges": 42, "oxygens_on_one_Si": 12, "O_O_bonds": 0}, "structure_from_the_learned_potentials": {"cell_angstrom": [10.5, 10.5, 28.0], "elements": "O O O O Si O Si O O O O O Si O O Si Si Si O Si Si O O O Si O Si O O Si O O O Si O O O O O Si Si O O Si O O O O O Si Si O O O O O O Si Si O Si O O O Si Si O O Si O O Si O Hf Hf O O O O O O O O O O O O Hf O O Hf Hf O O O Hf Hf O O Hf O Hf Hf O Hf Hf Hf Hf O O Hf O Hf O O O O O O O O O O Hf O O O O Hf Hf Hf Hf O O O O Hf O Hf O O Hf O O Rb O Ge O Rb Ge O O O", "tags": "010011110010000101000110111100010010000011101100100010111111000110101101212112222211122112221222111211121121112222121111211121222112122222212111111111111", "positions_angstrom": [[7.958, 3.794, 7.773], [6.148, 8.566, 10.155], [5.118, 6.359, 5.473], [9.864, 5.05, 6.222], [2.924, 9.63, 9.737], [0.892, 2.841, 9.916], [3.42, 4.944, 10.611], [4.426, 1.786, 13.598], [9.252, 0.925, 7.924], [0.346, 1.408, 5.791], [4.808, 5.742, 10.663], [6.62, 9.999, 7.787], [1.799, 3.466, 8.735], [5.679, 4.941, 7.562], [5.818, 0.955, 5.614], [0.585, 5.568, 13.38], [1.825, 1.175, 6.469], [6.029, 1.894, 13.381], [1.164, 7.209, 6.68], [4.845, 2.131, 6.165], [5.746, 4.946, 5.929], [6.556, 3.798, 9.838], [6.275, 2.824, 12.096], [1.703, 10.051, 6.474], [1.108, 1.326, 10.484], [6.721, 2.545, 14.699], [9.898, 2.742, 12.234], [8.83, 3.195, 11.081], [5.318, 7.782, 7.803], [0.31, 5.913, 7.254], [3.46, 8.271, 6.128], [3.115, 4.213, 12.03], [8.858, 8.914, 8.953], [5.643, 9.071, 8.736], [2.702, 8.571, 11.004], [2.117, 8.838, 8.553], [7.311, 4.863, 5.464], [4.976, 3.59, 5.413], [1.847, 2.175, 7.757], [2.095, 8.552, 6.955], [9.4, 7.484, 9.535], [0.214, 7.741, 10.462], [8.447, 0.204, 10.864], [9.296, 1.217, 6.295], [9.726, 6.322, 13.775], [3.24, 3.856, 9.389], [4.357, 10.012, 9.054], [9.771, 6.56, 8.279], [8.258, 6.746, 10.343], [6.4, 3.652, 8.246], [5.002, 7.804, 6.203], [8.697, 2.614, 5.719], [0.086, 4.085, 12.813], [8.28, 0.032, 5.745], [0.211, 0.19, 9.795], [6.644, 0.471, 12.841], [2.276, 6.053, 10.22], [9.186, 10.468, 9.325], [8.119, 9.361, 15.131], [1.435, 6.672, 12.526], [6.719, 10.214, 6.15], [3.318, 1.574, 5.891], [5.481, 2.404, 7.675], [0.63, 1.653, 12.001], [8.237, 0.345, 12.51], [8.514, 4.124, 6.276], [2.546, 0.604, 10.359], [6.064, 8.851, 5.525], [7.298, 3.74, 11.278], [7.582, 3.601, 17.697], [1.253, 4.799, 7.986], [1.647, 7.284, 11.033], [6.214, 2.395, 20.764], [3.757, 2.354, 18.454], [7.678, 2.392, 22.156], [1.606, 5.134, 14.576], [7.749, 5.089, 15.594], [0.96, 5.895, 20.767], [0.961, 9.4, 20.763], [0.963, 2.398, 20.773], [8.936, 9.408, 20.566], [3.724, 7.649, 22.522], [4.849, 0.612, 18.952], [1.527, 9.01, 17.042], [6.924, 8.99, 17.841], [6.531, 4.141, 22.586], [3.688, 9.409, 20.567], [8.904, 9.608, 18.331], [4.667, 4.423, 14.897], [3.723, 4.147, 22.533], [5.1, 7.643, 21.057], [7.683, 5.892, 22.155], [5.102, 2.207, 16.918], [1.286, 7.648, 22.575], [8.939, 2.396, 20.574], [5.094, 0.645, 21.056], [7.788, 6.279, 13.954], [6.826, 10.294, 15.417], [4.958, 7.56, 18.949], [10.345, 0.648, 21.058], [5.327, 6.071, 16.982], [6.415, 6.82, 11.06], [3.116, 9.597, 18.324], [6.536, 7.643, 22.582], [3.871, 5.753, 18.462], [5.965, 0.298, 17.144], [7.683, 9.397, 22.152], [3.358, 3.473, 13.856], [7.703, 0.852, 18.11], [10.129, 0.634, 18.879], [2.433, 5.895, 22.152], [6.21, 9.394, 20.767], [2.431, 2.396, 22.161], [8.97, 4.147, 22.53], [2.155, 2.687, 15.237], [1.279, 0.645, 22.585], [2.414, 0.933, 18.134], [7.347, 5.11, 12.157], [10.061, 3.134, 16.674], [0.267, 6.025, 16.877], [8.97, 0.645, 22.531], [7.776, 6.567, 18.179], [4.876, 4.096, 18.983], [6.168, 3.823, 16.075], [6.528, 0.645, 22.581], [4.382, 9.558, 16.86], [3.721, 0.648, 22.529], [1.282, 4.149, 22.587], [10.348, 7.648, 21.054], [1.252, 4.063, 16.292], [8.88, 5.161, 17.478], [10.347, 4.145, 21.061], [9.932, 4.166, 18.944], [8.938, 5.898, 20.57], [8.975, 7.649, 22.523], [3.69, 5.893, 20.57], [2.432, 9.4, 22.151], [3.688, 2.4, 20.575], [5.095, 4.142, 21.061], [2.643, 4.175, 17.74], [6.212, 5.891, 20.77], [9.09, 2.35, 18.422], [9.22, 9.602, 16.33], [8.743, 9.703, 13.602], [4.555, 9.197, 13.795], [7.705, 7.806, 15.239], [6.296, 7.349, 17.784], [8.956, 1.719, 13.11], [0.813, 0.356, 15.072], [0.902, 7.504, 17.657], [10.143, 7.952, 18.799], [2.413, 7.168, 18.475], [6.463, 7.402, 12.902]]}, "structure_after_r2SCAN": {"cell_angstrom": [10.5, 10.5, 28.0], "elements": "O O O O Si O Si O O O O O Si O O Si Si Si O Si Si O O O Si O Si O O Si O O O Si O O O O O Si Si O O Si O O O O O Si Si O O O O O O Si Si O Si O O O Si Si O O Si O O Si O Hf Hf O O O O O O O O O O O O Hf O O Hf Hf O O O Hf Hf O O Hf O Hf Hf O Hf Hf Hf Hf O O Hf O Hf O O O O O O O O O O Hf O O O O Hf Hf Hf Hf O O O O Hf O Hf O O Hf O O Rb O Ge O Rb Ge O O O", "tags": "010011110010000101000110111100010010000011101100100010111111000110101101212112222211122112221222111211121121112222121111211121222112122222212111111111111", "positions_angstrom": [[7.958, 3.794, 7.773], [6.131, 8.555, 10.156], [5.118, 6.359, 5.473], [9.864, 5.05, 6.222], [2.915, 9.63, 9.736], [0.878, 2.839, 9.905], [3.348, 4.944, 10.603], [4.223, 1.754, 13.46], [9.252, 0.925, 7.924], [0.346, 1.408, 5.791], [4.738, 5.723, 10.697], [6.62, 9.999, 7.787], [1.799, 3.466, 8.735], [5.679, 4.941, 7.562], [5.818, 0.955, 5.614], [0.439, 5.555, 13.332], [1.825, 1.175, 6.469], [5.828, 1.898, 13.281], [1.164, 7.209, 6.68], [4.845, 2.131, 6.165], [5.746, 4.946, 5.929], [6.508, 3.839, 9.823], [6.114, 2.922, 12.077], [1.703, 10.051, 6.474], [1.075, 1.325, 10.482], [6.506, 2.483, 14.646], [9.785, 2.696, 12.195], [8.726, 3.12, 11.026], [5.318, 7.782, 7.803], [0.31, 5.913, 7.254], [3.46, 8.271, 6.128], [2.93, 4.207, 11.979], [8.858, 8.914, 8.953], [5.643, 9.071, 8.736], [2.656, 8.571, 11.005], [2.117, 8.838, 8.553], [7.311, 4.863, 5.464], [4.976, 3.59, 5.413], [1.847, 2.175, 7.757], [2.095, 8.552, 6.955], [9.376, 7.481, 9.526], [0.176, 7.768, 10.457], [8.324, 0.262, 10.727], [9.296, 1.217, 6.295], [9.59, 6.324, 13.729], [3.236, 3.857, 9.376], [4.357, 10.012, 9.054], [9.771, 6.56, 8.279], [8.234, 6.726, 10.313], [6.4, 3.652, 8.246], [5.002, 7.804, 6.203], [8.697, 2.614, 5.719], [-0.089, 4.072, 12.767], [8.28, 0.032, 5.745], [0.172, 0.184, 9.817], [6.462, 0.538, 12.613], [2.23, 6.074, 10.182], [9.16, 10.472, 9.295], [7.83, 9.291, 14.859], [1.335, 6.645, 12.5], [6.719, 10.214, 6.15], [3.318, 1.574, 5.891], [5.481, 2.404, 7.675], [0.568, 1.661, 11.992], [8.051, 0.347, 12.353], [8.514, 4.124, 6.276], [2.516, 0.601, 10.358], [6.064, 8.851, 5.525], [7.223, 3.722, 11.26], [7.269, 3.612, 17.646], [1.253, 4.799, 7.986], [1.594, 7.28, 11.019], [5.826, 2.188, 20.348], [3.3, 2.163, 18.054], [7.291, 2.185, 21.741], [1.405, 5.051, 14.54], [7.494, 5.073, 15.6], [0.573, 5.688, 20.352], [0.574, 9.192, 20.348], [0.576, 2.191, 20.358], [8.549, 9.201, 20.15], [3.338, 7.442, 22.107], [4.459, 0.423, 18.542], [1.208, 8.772, 16.604], [6.452, 8.964, 17.459], [6.144, 3.933, 22.17], [3.301, 9.202, 20.152], [8.447, 9.441, 17.989], [4.442, 4.349, 14.739], [3.336, 3.94, 22.118], [4.714, 7.436, 20.642], [7.296, 5.685, 21.74], [4.698, 2.117, 16.587], [0.899, 7.44, 22.16], [8.552, 2.189, 20.159], [4.708, 0.438, 20.64], [7.651, 6.184, 13.919], [6.497, 10.182, 15.046], [4.456, 7.487, 18.538], [9.958, 0.441, 20.643], [4.995, 5.946, 16.666], [6.379, 6.776, 11.008], [2.795, 9.368, 17.905], [6.149, 7.436, 22.166], [3.465, 5.566, 18.08], [5.566, 0.239, 16.718], [7.296, 9.19, 21.737], [3.095, 3.402, 13.786], [7.306, 0.747, 17.69], [9.712, 0.417, 18.522], [2.046, 5.688, 21.737], [5.823, 9.187, 20.352], [2.044, 2.189, 21.746], [8.583, 3.94, 22.114], [1.871, 2.587, 15.136], [0.892, 0.438, 22.169], [2.023, 0.685, 17.772], [7.347, 5.089, 12.12], [9.729, 2.64, 16.285], [-0.239, 5.824, 16.599], [8.583, 0.437, 22.115], [7.267, 6.699, 18.124], [4.517, 3.92, 18.55], [5.88, 3.792, 15.998], [6.14, 0.438, 22.166], [4.017, 9.431, 16.402], [3.334, 0.441, 22.114], [0.895, 3.942, 22.172], [9.961, 7.441, 20.638], [0.754, 3.858, 16.134], [8.454, 5.25, 17.619], [9.96, 3.937, 20.646], [9.757, 3.941, 18.534], [8.55, 5.691, 20.154], [8.588, 7.442, 22.108], [3.303, 5.686, 20.154], [2.045, 9.193, 21.736], [3.301, 2.193, 20.16], [4.708, 3.934, 20.645], [2.186, 3.986, 17.536], [5.825, 5.684, 20.355], [8.749, 2.161, 17.974], [8.916, 9.586, 16.042], [8.48, 9.603, 13.348], [4.308, 9.107, 13.459], [7.481, 7.738, 15.13], [5.835, 7.328, 17.415], [8.836, 1.649, 13.036], [0.576, 0.226, 14.802], [0.509, 7.32, 17.236], [9.732, 7.728, 18.382], [1.982, 6.937, 18.097], [6.355, 7.33, 12.837]]}, "run_times": ["melt and quench of 2 cells with the learned potential PET-MAD, 64 runs (153 atoms): 1,929 to 5,661 s each on 4 vCPUs (AMD EPYC, Intel Xeon).", "r²SCAN relaxation, 128 runs (153 atoms): 96 to 841 s each on 16 vCPUs (AMD EPYC, Intel Xeon).", "HSE06 single point, 4 runs (153 atoms): 446 to 728 s each on 16 vCPUs (AMD EPYC, Intel Xeon)."]}